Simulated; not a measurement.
{"formula": "CeOs2B2", "space_group": "Fddd", "property": "magnetic ground state among collinear orders", "method": {"name": "r²SCAN", "program": "dft", "known_error": "On compounds of Ce, Yb and the actinides in our tests, it told rightly whether a magnet has a net moment or is an antiferromagnet in 29 of 41, and gave moments to 30 of 43 that have no magnetic order."}, "notes": ["The moments are spins alone, and a site's is that within a sphere whose radius is about 0.4 of its atom's shortest bond.", "The values with spin–orbit coupling rest on a further run, with no atom moved and the spins started along c. All the others leave it out.", "The polarisation is averaged over about 0.1 eV.", "r²SCAN leaves the 4f electron of trivalent Ce at the Fermi level, which can make an insulator a metal. A partly filled 4f shell has several states in r²SCAN, and a calculation can end in one that is up to 0.1 eV per atom above the lowest.", "r²SCAN can give a metal moments that are too large, or that the real one lacks, and can choose the wrong order.", "The moment on Ce is the spin alone, without the orbital moment, which opposes the spin and is usually larger."], "caution": "Some of these results are doubtful; see the notes after them.", "structure": {"origin_choice": 2, "cell": {"a": 6.608, "b": 9.008, "c": 10.028}, "sites": [["Ce", "8a", 0.125, 0.125, 0.125], ["Os", "16g", 0.125, 0.125, 0.4872], ["B", "16f", 0.125, 0.4405, 0.125]], "relaxed_in": "r²SCAN", "starting_structure": "a calculated one from the Materials Project"}, "values": {"magnetic_order": "ferromagnetic", "kind_of_order_is_decided_in_this_method": false, "net_moment_μB_per_formula_unit": 0.47, "magnetisation_T": 0.074, "site_moments_μB": {"Ce": 0.54, "Os": -0.04}, "spin_polarisation_at_fermi_level_percent": 66, "with_spin_orbit": {"sizes_of_spin_moments_μB": {"Ce": 0.42}, "net_spin_moment_μB_per_formula_unit": 0.38}, "without_it_on_the_same_k_points": {"sizes_of_spin_moments_μB": {"Ce": 0.56}, "net_spin_moment_μB_per_formula_unit": 0.51}, "list_of_orders": [{"order": "parallel spins", "energy_meV_per_magnetic_atom": 0}, {"order": "spins opposed in half of the Ce–Ce pairs at 3.75 Å, none at 5.59 Å and 3/4 at 6.00 Å", "energy_meV_per_magnetic_atom": 1.7}, {"order": "spins opposed in 3/4 of the Ce–Ce pairs at 3.75 Å, half at 5.59 Å and 3/8 at 6.00 Å", "energy_meV_per_magnetic_atom": 2.6}, {"order": "spins opposed in half of the Ce–Ce pairs at 3.75 Å, all at 5.59 Å and 3/4 at 6.00 Å", "energy_meV_per_magnetic_atom": 2.9}, {"order": "spins opposed in all of the Ce–Ce pairs at 3.75 Å, none at 5.59 Å and half at 6.00 Å", "energy_meV_per_magnetic_atom": 4.3}]}, "ground_state": {"method": "r²SCAN", "program": "dft", "energy_above_hull_meV_per_atom": 0}, "notes_on_the_results": {"notes": ["By their coarse meshes of k-points, the list's energies can be several meV off.", "The magnetic order is undecided, since the lowest states are too close to rank with confidence. One of them has opposed spins and no net moment, and the values are for another.", "This is the lowest state found from eight collinear starts. The list's distances and energies, per Ce, are from rougher runs with fewer k-points, on the structure relaxed from parallel spins. With the full k-points, and relaxed only where that promised a gain, the best other state lies 1.6 meV per Ce higher. The list leaves out further states, from +4.2 up."]}}